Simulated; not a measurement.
{"material": "amorphous SiO₂/largely crystalline HfO₂ with an oxide layer of 50% La and 50% Tm", "family": "dipole layers between amorphous silica and largely crystalline hafnia", "design": {"dopant": "La", "codopant": "Tm", "share": 50}, "added_cations_1e14_per_cm2": {"La": 3.63, "Tm": 3.63}, "method": "Learned potentials made this structure. NEP89 quenched the two films, and PET-MAD relaxed them, and then, with every mass set to 25 u, melted the middle of the stack at 5000 K, held it at 3200 K for 4.5 ps, cooled it to 1400 K in 9 ps and then to 100 K, and relaxed it. r²SCAN in our DFT code at 500 eV (PAW, Γ point, dipole correction) then relaxed it for up to 12 steps, towards 0.12 eV/Å. Atoms tagged 0 stayed where the potentials put them, and those tagged 2 moved as one body. The undoped stacks' and crystalline oxides' values were calculated beforehand in our DFT code, with the same PAW files. A threshold shift is the vacuum step of a blank, which is the same stack with a layer of HfO₂, less this stack's. The learned potential is poor for open 4f shells, so it melted Lu in place of Tm, and only the DFT relaxation tells the two apart. There Tm is trivalent, with its 4f electrons held in the core, so their levels are left out of the gap.", "check_against_measurements": "This method missed its check: for six elements, differences between mean shifts were 0.32 V off, where 0.25 was allowed and predicting no change gives 0.44. That supports a large change's direction, and not its size. The other quantities are unchecked. No measured shift was compared for Tm.", "limits": "There is no silicon channel, gate metal or fixed charge, and the layer was put at the interface by hand. The potentials have no explicit long-range electrostatics. PET-MAD's energies favour large dipoles more than r²SCAN's do, so it probably exaggerates differences between layers. The slab's free faces can set its gap. The melt's height is fixed by an assumed volume for each oxide, which the added thickness mostly repeats.", "note": "This is one small glass. Its step scatters from glass to glass by 0.6 to 1.2 V, depending on the layer, so only the mean of many is a prediction. A state's shares are as our DFT code divides it among the atoms, and another division would give other shares.", "caution": "Some of these results are doubtful; see the notes after them.", "zero_of_the_shifts": "The blank only adds HfO₂ to HfO₂, which should shift nothing, yet its vacuum step lies 0.26 ± 0.05 V from that of the stack with no layer, for an unknown cause. So the zero of these shifts is unsure by about that much, and those from the blank were mostly more negative than the measured ones.", "threshold_shift_of_all_cells_V": {"mean": -0.441, "standard_error": 0.075, "cells": 128, "mean_from_the_stack_with_no_layer": -0.177}, "r2SCAN": {"vacuum_step_hafnia_less_silica_eV": -0.187, "slab_gap_eV": 3.889, "highest_filled_state_shares": {"O": 0.95, "Si": 0.0, "Hf": 0.05, "Tm": 0.0, "La": 0.0}, "lowest_empty_state_shares": {"O": 0.22, "Si": 0.02, "Hf": 0.0, "Tm": 0.01, "La": 0.75}, "threshold_shift_V": -1.152, "largest_force_left_eV_per_angstrom": 0.098, "dopants": {"La": {"effective_coordination_number": 4.81, "oxygen_bond_angstrom": 2.38, "share_of_its_oxygens_on_Si": 0.53, "share_of_its_oxygens_on_Hf": 0.65}, "Tm": {"effective_coordination_number": 5.26, "oxygen_bond_angstrom": 2.214, "share_of_its_oxygens_on_Si": 0.6, "share_of_its_oxygens_on_Hf": 0.55}}, "Si_O_Si_bridges": 39, "oxygens_on_one_Si": 18, "O_O_bonds": 0}, "structure_from_the_learned_potentials": {"cell_angstrom": [10.5, 10.5, 30.0], "elements": "O Si O O O O Si O O O Si O O O Si O O Si O Si O Si O O O Si O Si Si O Si Si O O O O Si O O O O O Si O O O O O Si Si Si Si O O O O O O O O Si O O Si Si Si O O Si O Si O Hf O O O Hf Hf Hf O O O Hf Hf O O O Hf Hf O O Hf O O O O Hf O O Hf Hf Hf O O O O O O Hf O Hf O O O O O Hf O Hf Hf O Hf O Hf O O O O O O Hf O Hf O O O O O Hf Hf O O O O Tm O La O O O O O La O La Tm O O La O Tm O O Tm", "tags": "10101111011001011011101010001011110111000010000100101010010000010110110022222221112212211212111112211222112221112121212121212121221122121211121111111111111111111111", "positions_angstrom": [[0.772, 1.556, 11.056], [9.276, 6.598, 9.096], [3.195, 10.29, 11.858], [2.996, 5.014, 5.379], [5.874, 2.757, 10.632], [1.351, 8.303, 18.519], [8.886, 7.43, 13.918], [10.327, 8.25, 14.016], [1.563, 6.036, 7.11], [8.814, 6.38, 10.614], [0.742, 9.228, 14.959], [9.256, 2.443, 7.663], [2.486, 1.594, 9.103], [6.466, 7.8, 19.774], [8.118, 1.306, 7.552], [0.115, 9.333, 16.46], [4.894, 8.589, 14.32], [5.619, 5.34, 8.65], [5.661, 0.114, 10.794], [4.22, 9.753, 10.73], [7.746, 0.079, 13.881], [3.418, 9.474, 7.633], [9.497, 2.317, 20.953], [8.483, 7.932, 8.577], [0.845, 0.173, 14.222], [4.455, 5.193, 6.082], [5.246, 6.572, 5.719], [1.819, 4.564, 6.446], [3.874, 9.3, 15.419], [4.248, 5.209, 7.74], [7.697, 1.516, 13.17], [1.434, 2.531, 9.972], [1.736, 5.575, 12.837], [10.216, 4.361, 11.49], [0.328, 7.123, 9.042], [7.566, 4.475, 11.75], [10.458, 9.103, 18.136], [2.191, 3.588, 11.064], [0.644, 3.569, 8.95], [4.739, 2.2, 7.796], [10.146, 8.079, 6.668], [4.772, 8.794, 7.057], [8.952, 5.3, 11.81], [6.522, 4.073, 8.131], [7.016, 1.912, 6.518], [3.622, 9.763, 9.236], [6.17, 6.789, 8.178], [7.837, 1.217, 11.544], [5.922, 2.996, 7.04], [5.887, 7.631, 6.804], [6.683, 1.363, 10.43], [8.675, 8.676, 7.152], [2.34, 8.694, 14.933], [8.685, 10.321, 7.201], [9.073, 9.359, 20.937], [0.257, 4.085, 6.343], [2.465, 3.141, 6.967], [9.267, 5.964, 13.251], [2.119, 8.528, 7.486], [7.323, 1.287, 8.967], [10.026, 3.853, 7.796], [3.101, 0.407, 6.9], [5.366, 3.873, 5.78], [6.043, 4.205, 11.319], [0.922, 7.451, 7.549], [5.119, 3.08, 13.813], [5.21, 4.334, 12.73], [9.201, 5.213, 8.197], [1.159, 4.198, 12.194], [5.46, 5.291, 10.259], [3.167, 1.871, 7.648], [7.318, 8.254, 6.314], [9.645, 2.427, 23.092], [8.29, 9.43, 24.552], [3.039, 5.926, 24.562], [8.29, 5.926, 24.554], [9.658, 5.925, 23.085], [6.988, 4.174, 24.191], [9.657, 9.428, 23.083], [9.446, 5.941, 20.998], [3.91, 0.675, 19.072], [3.83, 0.354, 15.132], [1.743, 7.676, 24.192], [6.995, 7.677, 24.183], [1.664, 6.175, 20.882], [8.231, 0.69, 22.602], [5.84, 2.429, 24.62], [1.892, 4.868, 14.95], [8.353, 7.531, 20.36], [2.981, 4.169, 22.611], [2.487, 5.06, 18.578], [1.735, 0.678, 24.199], [7.579, 4.885, 16.544], [7.553, 5.565, 19.407], [2.947, 3.94, 16.349], [8.18, 1.881, 16.638], [5.531, 5.937, 19.236], [0.587, 2.427, 24.621], [5.51, 4.174, 22.807], [3.73, 2.06, 16.174], [2.688, 4.586, 20.564], [4.405, 5.927, 23.089], [0.262, 4.174, 22.809], [5.85, 5.932, 24.612], [3.608, 6.065, 14.695], [6.636, 0.308, 19.752], [2.994, 7.679, 22.608], [5.509, 0.681, 22.807], [4.393, 2.428, 23.098], [1.202, 6.366, 16.045], [2.628, 0.874, 20.561], [4.426, 5.569, 20.907], [5.851, 9.425, 24.613], [4.119, 8.85, 16.928], [5.52, 7.678, 22.795], [5.063, 6.301, 17.319], [6.988, 0.68, 24.19], [5.33, 1.802, 17.358], [4.405, 9.428, 23.091], [1.43, 3.477, 17.904], [3.031, 2.43, 24.58], [2.338, 8.059, 20.573], [8.232, 4.168, 22.603], [8.812, 4.126, 20.218], [0.598, 5.93, 24.616], [10.119, 4.183, 18.742], [3.039, 9.43, 24.563], [4.238, 2.419, 21.004], [0.261, 0.681, 22.808], [2.98, 0.69, 22.612], [6.903, 3.155, 17.165], [1.988, 1.708, 17.07], [1.737, 4.174, 24.198], [8.282, 2.429, 24.571], [9.298, 7.958, 18.527], [0.272, 7.677, 22.799], [1.853, 2.722, 19.862], [8.245, 7.679, 22.598], [5.454, 2.01, 19.477], [8.608, 0.659, 20.159], [1.42, 9.838, 20.646], [0.597, 9.424, 24.614], [7.548, 2.667, 19.242], [0.335, 3.934, 16.179], [2.908, 6.958, 17.36], [5.399, 3.939, 18.78], [9.976, 1.845, 15.428], [4.75, 8.351, 11.394], [1.099, 3.277, 13.552], [3.99, 9.449, 20.986], [6.074, 1.905, 13.266], [8.696, 2.598, 13.724], [6.002, 6.092, 15.326], [9.878, 0.034, 18.678], [3.177, 7.408, 12.904], [6.327, 9.402, 12.869], [3.784, 7.503, 19.263], [7.684, 7.919, 12.968], [9.545, 5.953, 17.047], [5.57, 3.516, 15.32], [5.045, 9.292, 19.115], [3.588, 2.596, 13.981], [8.3, 7.182, 15.393], [2.002, 1.278, 12.771]]}, "structure_after_r2SCAN": {"cell_angstrom": [10.5, 10.5, 30.0], "elements": "O Si O O O O Si O O O Si O O O Si O O Si O Si O Si O O O Si O Si Si O Si Si O O O O Si O O O O O Si O O O O O Si Si Si Si O O O O O O O O Si O O Si Si Si O O Si O Si O Hf O O O Hf Hf Hf O O O Hf Hf O O O Hf Hf O O Hf O O O O Hf O O Hf Hf Hf O O O O O O Hf O Hf O O O O O Hf O Hf Hf O Hf O Hf O O O O O O Hf O Hf O O O O O Hf Hf O O O O Tm O La O O O O O La O La Tm O O La O Tm O O Tm", "tags": "10101111011001011011101010001011110111000010000100101010010000010110110022222221112212211212111112211222112221112121212121212121221122121211121111111111111111111111", "positions_angstrom": [[0.761, 1.532, 11.039], [9.276, 6.598, 9.096], [3.185, 10.334, 11.835], [2.996, 5.014, 5.379], [5.76, 2.728, 10.574], [1.123, 8.371, 18.329], [8.724, 7.416, 13.806], [10.17, 8.223, 13.836], [1.563, 6.036, 7.11], [8.788, 6.364, 10.594], [0.52, 9.218, 14.81], [9.256, 2.443, 7.663], [2.486, 1.594, 9.103], [6.226, 7.902, 19.589], [8.118, 1.306, 7.552], [-0.145, 9.358, 16.288], [4.698, 8.662, 14.249], [5.619, 5.34, 8.65], [5.647, 0.096, 10.759], [4.195, 9.758, 10.728], [7.665, 0.101, 13.864], [3.418, 9.474, 7.633], [9.281, 2.398, 20.778], [8.483, 7.932, 8.577], [0.624, 0.163, 14.099], [4.455, 5.193, 6.082], [5.246, 6.572, 5.719], [1.819, 4.564, 6.446], [3.618, 9.372, 15.27], [4.248, 5.209, 7.74], [7.611, 1.55, 13.171], [1.422, 2.511, 9.972], [1.559, 5.579, 12.749], [10.119, 4.296, 11.432], [0.328, 7.123, 9.042], [7.499, 4.401, 11.627], [10.225, 9.169, 17.975], [2.149, 3.602, 11.029], [0.644, 3.569, 8.95], [4.739, 2.2, 7.796], [10.146, 8.079, 6.668], [4.772, 8.794, 7.057], [8.864, 5.24, 11.762], [6.522, 4.073, 8.131], [7.016, 1.912, 6.518], [3.622, 9.763, 9.236], [6.17, 6.789, 8.178], [7.775, 1.282, 11.542], [5.922, 2.996, 7.04], [5.887, 7.631, 6.804], [6.64, 1.371, 10.415], [8.675, 8.676, 7.152], [2.118, 8.678, 14.838], [8.685, 10.321, 7.201], [8.832, 9.464, 20.749], [0.257, 4.085, 6.343], [2.465, 3.141, 6.967], [9.091, 5.917, 13.208], [2.119, 8.528, 7.486], [7.323, 1.287, 8.967], [10.026, 3.853, 7.796], [3.101, 0.407, 6.9], [5.366, 3.873, 5.78], [5.96, 4.174, 11.266], [0.922, 7.451, 7.549], [5.035, 3.128, 13.767], [5.132, 4.354, 12.658], [9.201, 5.213, 8.197], [1.065, 4.162, 12.133], [5.398, 5.294, 10.235], [3.167, 1.871, 7.648], [7.318, 8.254, 6.314], [9.412, 2.525, 22.905], [8.057, 9.529, 24.365], [2.807, 6.025, 24.375], [8.057, 6.025, 24.366], [9.425, 6.024, 22.898], [6.756, 4.273, 24.004], [9.425, 9.526, 22.896], [9.219, 6.045, 20.819], [3.66, 0.79, 18.863], [3.439, 0.408, 14.894], [1.51, 7.775, 24.005], [6.762, 7.776, 23.996], [1.425, 6.272, 20.701], [7.999, 0.789, 22.415], [5.607, 2.527, 24.433], [1.694, 4.885, 14.859], [8.104, 7.628, 20.201], [2.749, 4.268, 22.424], [2.247, 5.148, 18.4], [1.502, 0.777, 24.012], [7.388, 5.006, 16.486], [7.311, 5.66, 19.286], [2.772, 3.942, 16.236], [7.969, 1.971, 16.62], [5.306, 6.042, 19.068], [0.355, 2.525, 24.434], [5.278, 4.273, 22.62], [3.456, 2.057, 16.085], [2.451, 4.693, 20.399], [4.173, 6.026, 22.902], [0.029, 4.273, 22.622], [5.617, 6.03, 24.425], [3.411, 6.122, 14.604], [6.399, 0.392, 19.555], [2.761, 7.778, 22.42], [5.277, 0.779, 22.62], [4.161, 2.527, 22.911], [0.991, 6.401, 15.9], [2.401, 0.941, 20.386], [4.196, 5.664, 20.728], [5.618, 9.524, 24.426], [3.877, 9.012, 16.794], [5.288, 7.777, 22.608], [4.864, 6.443, 17.154], [6.756, 0.778, 24.004], [5.109, 1.868, 17.169], [4.172, 9.527, 22.904], [1.193, 3.541, 17.8], [2.798, 2.528, 24.393], [2.114, 8.151, 20.394], [8.0, 4.266, 22.416], [8.562, 4.212, 20.092], [0.366, 6.029, 24.429], [9.89, 4.241, 18.617], [2.806, 9.528, 24.376], [4.014, 2.504, 20.824], [0.029, 0.78, 22.621], [2.748, 0.789, 22.426], [6.666, 3.268, 17.033], [1.68, 1.742, 16.916], [1.504, 4.272, 24.011], [8.049, 2.527, 24.384], [9.07, 8.039, 18.38], [0.04, 7.776, 22.612], [1.631, 2.811, 19.715], [8.012, 7.778, 22.411], [5.222, 2.1, 19.305], [8.367, 0.763, 19.97], [1.177, 9.923, 20.448], [0.365, 9.523, 24.428], [7.296, 2.76, 19.154], [0.135, 3.972, 16.055], [2.696, 7.052, 17.175], [5.183, 4.028, 18.586], [9.797, 1.774, 15.484], [4.671, 8.34, 11.367], [1.018, 3.252, 13.485], [3.742, 9.568, 20.787], [5.973, 1.915, 13.251], [8.587, 2.639, 13.739], [5.86, 6.19, 15.202], [9.652, 0.12, 18.47], [2.992, 7.413, 12.804], [6.209, 9.448, 12.854], [3.556, 7.591, 19.087], [7.516, 7.908, 12.863], [9.37, 6.013, 16.964], [5.509, 3.665, 15.209], [4.809, 9.397, 18.904], [3.508, 2.656, 13.924], [8.143, 7.255, 15.288], [1.962, 1.268, 12.824]]}, "notes_on_the_results": {"known_limit": "Where our DFT code holds a lanthanide's 4f shell in the core, it uses pslibrary's PAW files with an added f projector. That projector was set by agreement with VASP, so a repeat in VASP isn't wholly independent. "}, "run_times": ["melt and quench of 2 cells with the learned potential PET-MAD, 64 runs (164 atoms): 2,121 to 5,505 s each on 4 vCPUs (AMD EPYC, Intel Xeon).", "r²SCAN relaxation in our DFT code, 128 runs (164 atoms): 119 to 1,366 s each on 16 vCPUs (AMD EPYC, Intel Xeon).", "HSE06 single point in our DFT code, 4 runs (164 atoms): 464 to 1,400 s each on 16 vCPUs (AMD EPYC, Intel Xeon)."]}